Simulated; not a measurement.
{"formula": "La2Ir4CuP3", "space_group": "P-4m2", "property": "optical response and colour of a metal", "method": {"name": "r²SCAN", "program": "dft", "known_error": "In our tests on 21 metals, its reflectance near 633 nm missed the measured one by 4 percentage points in the median, but by 19 to 28 in copper, TiN and AuAl₂, and in an earlier test by 38 in VN."}, "notes": ["The spectrum is that of independent particles, without local fields or spin–orbit coupling. The free electrons' damping isn't calculated, but taken as 0.1 eV. The transitions between bands are smeared by 0.1 eV, and their lifetimes, which would smooth peaks and dips, are left out.", "A reflectance is a flat surface's at normal incidence, and the colour is that of its mirror reflection in daylight. They and ε are means over polarisations. The film is free-standing and has that mean ε, and the sunlight is AM1.5G. The sphere is far smaller than the wavelength, and a value for a range is a mean over photon energy.", "r²SCAN misplaces the f levels of La, so the transitions from or to them are unreliable.", "The lowest plasmon is taken as the first energy at which ε₁ rises through zero with an ε₂ under 2, or under 5 if that zero is sharp. The strongest peak of energy loss can lie far higher. Over 8 eV ε₁ often grazes zero, so the plasmon can be many eV wide, and another zero could have counted. Its energy hasn't been tested against measurement."], "structure": {"cell": {"a": 4.143, "c": 9.888}, "sites": [["La", "2g", 0, 0.5, 0.2587], ["Ir", "1a", 0, 0, 0], ["Ir", "1b", 0.5, 0.5, 0], ["Ir", "2g", 0, 0.5, 0.6309], ["Cu", "1c", 0.5, 0.5, 0.5], ["P", "1d", 0, 0, 0.5], ["P", "2g", 0, 0.5, 0.8642]], "relaxed_in": "r²SCAN", "starting_structure": "a calculated one from the Alexandria database"}, "values": {"unscreened_plasma_energy_of_free_electrons_eV": 3.01, "least_unscreened_plasma_energy_over_polarisations_eV": 1.91, "polarisation_of_plasmon_and_onset": "across c", "lowest_plasmon_eV": 16.55, "interband_onset_eV": null, "reflectance_percent": {"450 nm": 46, "550 nm": 49, "633 nm": 50, "650 nm": 50}, "permittivity_at_633_nm": {"ε1": 8.6, "ε2": 21}, "interband_ε2": {"0.5 eV": 16, "0.75 eV": 16, "1 eV": 22, "1.25 eV": 25, "1.5 eV": 20, "2 eV": 21, "3 eV": 12, "5 eV": 9.4}, "colour_CIELAB": {"L*": 76, "a*": 0, "b*": 3, "C*": 3}, "sunlight_absorbed_by_an_opaque_piece_percent": 50, "daylight_through_a_10_nm_film_percent": 23, "width_of_hyperbolic_range_eV": 0.0, "absorption_of_a_small_sphere_in_water_um2_per_um3": {"400 to 700 nm": 13, "700 to 1350 nm": 3.9}, "mean_interband_ε2_from_800_to_2500_nm": 20}, "ground_state": {"method": "r²SCAN", "program": "dft", "energy_above_hull_meV_per_atom": 49, "magnetic_order": "none"}, "notes_on_the_results": {"notes": ["The free electrons' plasma energy is 3.01 eV (3.4 across c and 1.9 along c). The plasmon is given for light polarised across c, where the crystal conducts best. That polarisation's ε₁ first rises through zero at 0.67 eV, but with an ε₂ of 19 that is too damped to count as a plasmon. The lowest zero that is sharp, or has little loss, is the plasmon at 16.55 eV.", "Up to 8 eV, the mean ε₂ of the transitions between bands has a local peak of 24 at 1.2 eV. For light polarised across c, the ε₂ of the transitions between bands is already over 1 at 0.3 eV, the lowest energy that is looked at, so no onset is given. A clear window, in which it stays under 1 just above the plasmon, is looked for only where the plasmon lies under 5 eV.", "At 633 nm, depending on the polarisation, it reflects 48% across c and 53% along c, a contrast of 5 points.", "The absorption of a small sphere of it in water has no strong, clear peak between 0.5 and 5 eV, but rises to 47 μm² per μm³ by 5 eV. The sphere's plasmon needs ε₁ near −3.5 and a small ε₂.", "From 7.35 eV to 7.97 eV, ε₁ is negative for one polarisation and positive for another, and that is the widest of several such stretches. But to count as hyperbolic it has to be larger in size than ε₂ in both, and no such range is 0.05 eV wide. Within that stretch it comes nearest at 7.88 eV, where ε is −0.44 + 7.3i across c and 0.36 + 7.5i along c."]}, "run_times": {"this_property": ["r²SCAN single point with independent-particle optics (10 atoms, 384 k-points, 192-point k-mesh for the optics, 159 bands, k·p interpolation between the k-points): 1.9 min on 4 vCPUs (AMD EPYC)."]}}